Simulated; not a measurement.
{"formula": "Ca2RhPdN", "space_group": "P4/mmm", "property": "electric field gradients and quadrupole couplings", "method": {"name": "r²SCAN", "program": "dft", "known_error": "In our tests on 74 crystals, 83 quadrupole couplings of various elements lay typically 10% from the measured ones, and within 25% four times in five, though small ones can be far off."}, "notes": ["The gradients are for atoms at rest. Vzz is the tensor's principal value of largest size. A coupling is the size of eQVzz/h, for the isotope's tabulated quadrupole moment Q (Stone, IAEA, INDC(NDS)-0833, 2021)."], "caution": "Some of these results are doubtful; see the notes after them.", "values": {"sites": {"Ca": {"Vzz_1e21_V_per_m2": -3.84, "asymmetry": 0.54, "isotope": "43Ca", "quadrupole_coupling_size_MHz": 3.79, "highest_NQR_line_MHz": 0.788}, "Rh": {"Vzz_1e21_V_per_m2": -15.2, "asymmetry": 0.0}, "Pd": {"Vzz_1e21_V_per_m2": null}, "N": {"Vzz_1e21_V_per_m2": -3.49, "asymmetry": 0.0, "Vzz_axis": "along c (towards a neighbouring Rh)", "isotope": "14N", "quadrupole_coupling_size_MHz": 1.73, "highest_NQR_line_MHz": 1.29}}}, "structure": {"cell": {"a": 4.966, "c": 3.745}, "sites": [["Ca", "2e", 0, 0.5, 0.5], ["Rh", "1a", 0, 0, 0], ["Pd", "1c", 0.5, 0.5, 0], ["N", "1b", 0, 0, 0.5]], "relaxed_in": "r²SCAN", "starting_structure": "a calculated one from the Alexandria database"}, "ground_state": {"method": "r²SCAN", "program": "dft", "energy_above_hull_meV_per_atom": 54, "magnetic_order": "none"}, "notes_on_the_results": {"notes": ["In 10²¹ V/m², Vzz comes out as +4.65 (asymmetry 0.00) at Pd. That isn't given as a value, since it's what is left of large parts that cancel, on which our codes have disagreed.", "By Löwdin's projections, N's p orbital along the axis of Vzz holds 1.44 electrons, and the two across it 1.36 each on average. These counts move charge from anions to cations, so they compare only between sites with like neighbours, and to about 0.03 electron. In our tests an imbalance of under 0.2 electron followed the gradient poorly.", "At Ca and Rh, a coarser mesh of k-points may change the gradient by up to a quarter, or by 0.04 × 10²¹ V/m² where it is small."]}, "run_times": {"this_property": ["r²SCAN single point with electric field gradients, 2 runs (5 atoms): 16 s (1,944 k-points) and 27 s (4,312 k-points) on 4 vCPUs (AMD EPYC).", "r²SCAN single point (5 atoms, 882 k-points): 13 s on 4 vCPUs (AMD EPYC).", "Together these used 3.7 vCPU-minutes."]}}